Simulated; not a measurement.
{"formula": "Y3ZrZn4", "space_group": "P4/mmm", "property": "electric field gradients and quadrupole couplings", "method": {"name": "r²SCAN", "program": "dft", "known_error": "In our tests on 74 crystals, none a known magnet or with a U, 83 quadrupole couplings lay typically 10% from the measured ones, but small ones can be far off, and in four salts with nearly degenerate d orbitals Fe's Mössbauer splittings were mostly 1.6 to 3 times too large."}, "notes": ["The gradients are for atoms at rest. Vzz is the tensor's principal value of largest size. A coupling is the size of eQVzz/h, for the isotope's tabulated quadrupole moment Q (Stone, IAEA, INDC(NDS)-0833, 2021). A site's number counts its element's sites in the structure's order.", "The gradients are those of the magnetic state, whose order, uneven filling of the orbitals or slight distortion can give a site a gradient or an asymmetry that the structure's symmetry forbids. Where it makes a site's atoms differ, the largest is given. An NQR line leaves out the hyperfine field of that order, which would split it."], "caution": "Some of these results are doubtful; see the notes after them.", "structure": {"cell": {"a": 3.515, "c": 13.907}, "sites": [["Y", "1a", 0, 0, 0], ["Y", "2g", 0, 0, 0.2598], ["Zr", "1b", 0, 0, 0.5], ["Zn", "2h", 0.5, 0.5, 0.13], ["Zn", "2h", 0.5, 0.5, 0.3925]], "relaxed_in": "r²SCAN", "starting_structure": "a calculated one from the Alexandria database"}, "values": {"sites": {"Y1": {"Vzz_1e21_V_per_m2": null}, "Y2": {"Vzz_1e21_V_per_m2": -2.39, "asymmetry": 0.0}, "Zr": {"Vzz_1e21_V_per_m2": 4.7, "asymmetry": 0.0, "isotope": "91Zr", "quadrupole_coupling_size_MHz": 20.0, "highest_NQR_line_MHz": 6.0}, "Zn1": {"Vzz_1e21_V_per_m2": -0.5, "asymmetry": 0.0, "Vzz_axis": "along c", "isotope": "67Zn", "quadrupole_coupling_size_MHz": 1.48, "highest_NQR_line_MHz": 0.444}, "Zn2": {"Vzz_1e21_V_per_m2": 0.41, "asymmetry": 0.0, "Vzz_axis": "along c (towards a neighbouring Zn)", "isotope": "67Zn", "quadrupole_coupling_size_MHz": 1.2, "highest_NQR_line_MHz": 0.359}}}, "ground_state": {"method": "r²SCAN", "program": "dft", "energy_above_hull_meV_per_atom": 21, "magnetic_order": "antiferromagnetic"}, "notes_on_the_results": {"notes": ["In 10²¹ V/m², Vzz comes out as −0.9 (asymmetry 0.00) at Y1. That isn't given as a value, since it changes much with the k-points.", "At Zn1, a coarser mesh of k-points changes the gradient by 5%.", "At Zn2, a coarser mesh of k-points changes the gradient by 5%.", "At Y2 and Zr, a coarser mesh of k-points may change the gradient by up to a quarter, or by 0.04 × 10²¹ V/m² where it is small.", "The remaining notes are on the crystal's structure and ground state.", "DFT often gives a metal weak moments that the real one lacks, so this one's may not be real."]}, "run_times": {"this_property": ["r²SCAN single point with electric field gradients, 2 runs (32 atoms, spin-polarised): 47 s (81 k-points) and 83 s (169 k-points) on 16 vCPUs (AMD EPYC)."]}}